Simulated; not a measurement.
{"formula": "Ti2N", "space_group": "P4_2/mnm", "property": "barrier to an atom's migration", "of": {"atom": "N", "mechanism": "vacancy", "path": "the easiest"}, "method": {"name": "r²SCAN in a supercell, on paths from nudged elastic bands in the learned potential PET-MAD", "program": "The DFT code, with UPET 0.3.1 and ASE 3.30 for the paths"}, "notes": ["The barrier is the least energy, above the lowest form of one isolated vacancy, at which the hops that were found join into an endless path. The energy to make the vacancy, its binding to other defects, and zero-point motion are left out.", "The supercell has 48 atoms and repeats every 9.2 Å, with the crystal's lattice held. The vacancy is neutral, since the crystal is a metal.", "The potential's own values and the size corrections come from structures that the learned potential PET-MAD relaxed and DFT didn't. The potential was trained on r²SCAN.", "Each energy has its own size correction, for the strain between the defect and its periodic copies, which the potential finds in a cell of 288 atoms.", "The search follows a limited number of forms and hops, and can miss a lower path.", "Fixed settings of the search for hops, unless a run says otherwise: BFGS relaxes the defect's forms to 0.015 eV/Å or for 150 steps, whichever comes first. A band starts with 5 to 9 images between its ends, and has springs of 1 eV/Å² and the improved tangent. FIRE moves it to 0.3 eV/Å or for 25 steps, and then, with its top image climbing and looser limits for the others, to 0.04 eV/Å or for 80 steps. A band that passes a resting place is split there. A top image that hasn't settled is then moved on its own, by BFGS. A hop is given up if its ends relax to other places, if over 0.12 eV/Å is left on its top image, or if an atom jumps over 2.2 Å between images. In a larger cell BFGS relaxes each form and saddle to 0.01 eV/Å or for 110 steps, with a saddle kept from moving along its band. Any band still running 120 minutes into the search is stopped, and so is any relaxation at 180 minutes.", "Fixed settings of DFT's correction of a hop: it takes up to 10 quasi-Newton steps, which start from the potential's force constants and move no atom over 0.2 Å. They end once the next is predicted to change the energy by under 0.02 eV, or 0.06 after the last that is allowed, and that change is added. A saddle whose first forces reach 0.15 eV/Å (rms) is also tested by a step off it, if any step is left."], "caution": "Some of these results are doubtful; see the notes after them.", "values": {"barrier_eV": 3.19, "path_crosses_the_crystal": "along c", "hops_calculated_in_DFT": [{"between": "two N sites", "length_Å": 3.02, "direction": "along c", "saddle_above_the_lowest_form_eV": 3.19}, {"between": "two N sites", "length_Å": 4.94, "direction": "along a", "saddle_above_the_lowest_form_eV": 3.27}, {"between": "two N sites", "length_Å": 3.8, "direction": "along ⟨111⟩", "saddle_above_the_lowest_form_eV": 3.31}], "neighbours_of_the_moving_atom": {"at_the_limiting_saddle": "3 Ti at 1.82 to 1.86 Å", "nearest_other_atom_there": "Ti at 2.22 Å", "nearest_Ti_there_had_they_not_moved": "1.63 to 1.78 Å", "nearest_Ti_when_it_is_on_its_lattice_site": "6 at 2.07 Å"}, "size_correction_in_the_barrier_eV": -0.06, "by_the_learned_potential_alone": {"barrier_eV": 3.15, "energies_along_the_limiting_hop_without_size_correction_eV": [0.01, 0.95, 2.56, 3.2, 3.01, 3.21, 2.64, 1.04, 0.01], "limiting_hop_bows_by_Å": 0.9}}, "structure": {"cell": {"a": 4.935, "c": 3.022}, "sites": [["Ti", "4f", 0.2968, 0.2968, 0], ["N", "2a", 0, 0, 0]], "relaxed_in": "r²SCAN", "starting_structure": "a measured one from the Crystallography Open Database"}, "ground_state": {"method": "r²SCAN", "program": "dft", "energy_above_hull_meV_per_atom": 0, "magnetic_order": "none"}, "notes_on_the_results": {"notes": ["In the potential, and before any correction for the cell's size, the limiting hop has a resting place on the way, 0.21 eV below the saddle.", "On the potential's vacancy and saddle, r²SCAN found forces of 0.18 eV/Å (rms). Relaxing them in r²SCAN moved atoms by up to 0.05 Å. That took 1 step for the vacancy and 1 step for the saddle.", "Joining hops into one network in all three directions takes 3.27 eV, by a calculation that rests partly on structures which only the potential relaxed.", "The potential's own barrier is rough, as any over 3 eV is, since a potential learns few cells that are so squeezed.", "In the supercell the potential has 3.21 eV for the saddle that limits its own easiest path, and on the same structures, with no atom moved, a second potential, PET-OMat, has 3.18 eV."]}, "run_times": {"this_property": ["The learned potential PET-MAD, relaxations and nudged elastic bands for a vacancy's hops (47 atoms, at least 3 paths, minima and saddles relaxed again with 287 atoms): 15 min on 16 vCPUs (AMD EPYC).", "The learned potential PET-MAD, finite-difference Hessian to precondition DFT's steps, 4 runs (47 atoms): 31 to 47 s each on 4 vCPUs (AMD EPYC), summing to 2.7 min.", "r²SCAN single point, 11 runs (47 atoms, 5×5×5 k-mesh): 25 s to 2.0 min each on 16 vCPUs (AMD EPYC), summing to 15 min.", "Together these used 8.1 vCPU-hours."]}}